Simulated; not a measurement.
{"formula": "Ti8Bi2Te", "space_group": "C2/m", "property": "plasma frequency and Fermi velocity", "method": {"name": "r²SCAN", "program": "The DFT code and BoltzTraP2 26.3.1", "known_error": "In our tests on 28 metals, its plasma frequencies missed the measured ones by 13% in the median and were mostly too high, most of all in the magnets Fe and FeSn, at 1.7 and 2.6 times the measured."}, "notes": ["BoltzTraP2 interpolated the bands from 2018 irreducible k-points. The sums over the Fermi surface are at 300 K, without spin–orbit coupling. The plasma frequency is Drude's, unscreened. All electrons are taken to have one mean free path λ, which isn't calculated. Correlations that make electrons heavier are left out.", "These are the figures of the magnetic order that is given, and can change much with that order.", "The remaining notes are on the crystal's structure and ground state.", "r²SCAN can give a metal moments that are too large, or that the real one lacks, and can choose the wrong order."], "caution": "The crystal's structure or ground state is in some doubt; see the notes after the results.", "structure": {"cell": {"a": 16.151, "b": 4.854, "c": 5.292, "beta": 94.7}, "sites": [["Ti", "4i", 0.0875, 0, 0.5297], ["Ti", "4i", 0.1715, 0, 0.1051], ["Ti", "4i", 0.2645, 0, 0.6596], ["Ti", "4i", 0.453, 0, 0.739], ["Bi", "4i", 0.3514, 0, 0.2068], ["Te", "2a", 0, 0, 0]], "relaxed_in": "r²SCAN", "starting_structure": "a calculated one from the Alexandria database"}, "values": {"plasma_frequency_eV": 1.2, "rms_fermi_velocity_1e5_m_per_s": 1.37, "resistivity_times_mean_free_path_1e-16_ohm_m2": 50.3, "lowest_plasma_frequency_eV": 0.91, "highest_plasma_frequency_eV": 1.43, "resistivity_times_mean_free_path_along_best_axis_1e-16_ohm_m2": 38.5, "resistivity_times_mean_free_path_along_worst_axis_1e-16_ohm_m2": 81.9, "spin_polarisation_of_current_percent": 35}, "ground_state": {"method": "r²SCAN", "program": "dft", "energy_above_hull_meV_per_atom": 79, "magnetic_order": "ferrimagnetic"}, "notes_on_the_results": {"notes": ["The plasma frequency is 1.43 eV along b, 1.22 along c and 0.91 normal to the bc plane, with a root mean square of 1.20.", "The resistivity times λ is 38.5 × 10⁻¹⁶ Ω m² along b, 46.6 at 3° from c and 81.9 at 3° from the normal to the bc plane, with a harmonic mean of 50.3.", "The mean plasma frequency is 0.99 eV for the majority spin and 0.69 eV for the minority spin, which add in squares. In these sums the two spins have 0.33 and 0.22 states per eV and atom, with root-mean-square velocities of 1.46 and 1.23 × 10⁵ m/s. With one relaxation time, the current's spin polarisation is 35%, in favour of the majority spin.", "The remaining notes are on the crystal's structure and ground state.", "In its magnetic order, a distortion shifts atoms by up to 0.03 Å, which is averaged out in the structure that is given."]}, "run_times": {"this_property": ["r²SCAN single point with band energies, 9 runs (11 atoms, 480 k-points, spin-polarised): from 57 s (bands at 112 k-points) to 3.4 min (bands at 673 k-points) on 16 vCPUs (AMD EPYC), summing to 16 min.", "BoltzTraP2, band interpolation and Boltzmann transport, 4 runs (11 atoms, 12 bands): from 4 s (112 irreducible k-points) to 19 s (2,018 irreducible k-points) on 4 vCPUs (Intel Xeon), summing to 33 s.", "Together these used 4.3 vCPU-hours."]}}